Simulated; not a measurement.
{"formula": "BaHo2CuO5", "space_group": "Pnma", "property": "effective masses", "method": {"name": "r²SCAN without spin–orbit coupling or phonons, as the bare bands' conductivity masses, averaged over each edge's carriers at 300 K", "program": "Our DFT code and BoltzTraP2 26.3.1"}, "notes": ["A carrier's mass is the harmonic mean over directions.", "The distance to the next band is the least at one k-point, among the states within 0.1 eV of the edge.", "The masses are averaged over magnetic domains.", "Real 4f levels, which are left out, can lie within the gap, and then take the place of a band edge.", "The moments are held in their order, which a real crystal may have lost at 300 K. Another order, even of nearly the same energy, can halve or double a heavy mass.", "Values are capped at 50 mₑ. A heavier mass is only rough, and the interpolation's noise can make it far too light.", "The remaining notes are on the crystal's structure and ground state.", "Ho is calculated as trivalent, with its 4f electrons held in the core, so their moment and levels are left out. Its PAW file is pslibrary's, regenerated with an added f projector that was set by agreement with VASP.", "r²SCAN can choose the wrong magnetic order, or give one to a crystal that really has none."], "caution": "Some of these results are doubtful; see the notes after them.", "structure": {"cell": {"a": 12.1, "b": 5.634, "c": 7.106}, "sites": [["Ba", "4c", 0.0951, 0.25, 0.0695], ["Ho", "4c", 0.2121, 0.25, 0.6152], ["Ho", "4c", 0.4258, 0.25, 0.8973], ["Cu", "4c", 0.3392, 0.25, 0.2839], ["O", "4c", 0.3994, 0.25, 0.5827], ["O", "8d", 0.0676, 0.5062, 0.6638], ["O", "8d", 0.2277, 0.0041, 0.3561]], "relaxed_in": "r²SCAN", "starting_structure": "a measured one from the Crystallography Open Database"}, "values": {"electron_mass_mₑ": 14, "electron_masses_by_direction_mₑ": {"along b": 7.0, "along a": 14, "along c": "over 50"}, "electron_density_of_states_mass_mₑ": 12, "effective_density_of_conduction_states_at_300_K_per_cm3": 1e+21, "distance_to_the_next_conduction_band_of_its_spin_eV": 0.0, "hole_mass_mₑ": 16, "hole_masses_by_direction_mₑ": {"along a": 9.8, "along b": 17, "along c": 33}, "hole_density_of_states_mass_mₑ": 13, "effective_density_of_valence_states_at_300_K_per_cm3": 1.2e+21, "distance_to_the_next_valence_band_of_its_spin_eV": 0.0}, "ground_state": {"method": "r²SCAN", "program": "our DFT code", "energy_above_hull_meV_per_atom": 0, "magnetic_order_without_4f_moments": "antiferromagnetic"}, "notes_on_the_results": {"notes": ["Electrons: 7.05 mₑ along b, 14.3 along a and 120 along c, with a harmonic mean of 13.6. Their density-of-states mass, with all bands and valleys, is 11.8 mₑ. Two bands of one spin meet at the edge, to within 5 meV.", "The gap of these bands, 1.59 eV, is well under HSE06's, 3.75, but HSE06 can overstate the gaps of such compounds, so either may be the nearer.", "The magnetic cell is twice as large as the crystal's primitive cell. That folds the bands, so the next band can be the same one, brought from another wavevector.", "The remaining notes are on the crystal's structure and ground state.", "Without a U, the gap in r²SCAN of a compound with moments on an open d shell can be several times too narrow."], "on_the_method": {"known_error": "We have no test on magnets or on bands as narrow as its electrons' and holes', whose masses depend strongly on the functional, and whose real carriers often hop as small polarons."}}, "run_times": {"this_property": ["Our DFT code, r²SCAN single point with band energies, 11 runs (72 atoms, 48 k-points, spin-polarised): from 73 s (bands at 2 k-points) to 5.0 min (bands at 134 k-points) on 16 vCPUs (AMD EPYC), summing to 39 min.", "BoltzTraP2, band interpolation and Boltzmann transport (72 atoms, 32 bands, 289 irreducible k-points): 6 s on 4 vCPUs (AMD EPYC).", "Together these used 10 vCPU-hours."]}}